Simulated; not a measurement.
{"formula": "Zr2Mo3Co", "space_group": "P6_3/mmc", "property": "electric field gradients and quadrupole couplings", "method": {"name": "r²SCAN", "program": "dft", "known_error": "In our tests on 74 crystals, none a known magnet or with a U, 83 quadrupole couplings lay typically 10% from the measured ones, but small ones can be far off, and in four salts with nearly degenerate d orbitals Fe's Mössbauer splittings were mostly 1.6 to 3 times too large."}, "notes": ["The gradients are for atoms at rest. Vzz is the tensor's principal value of largest size. A coupling is the size of eQVzz/h, for the isotope's tabulated quadrupole moment Q (Stone, IAEA, INDC(NDS)-0833, 2021).", "The remaining notes are on the crystal's structure and ground state.", "r²SCAN puts the magnetic metals Cr, Fe and Co too low in energy beside many of their compounds, so one that has been made can seem unstable, most of all where that element is among its competing phases.", "r²SCAN can give a metal moments that are too large, or that the real one lacks, and can choose the wrong order."], "caution": "Some of these results are doubtful; see the notes after them.", "structure": {"cell": {"a": 5.201, "c": 8.808}, "sites": [["Zr", "4f", "1/3", "2/3", 0.061], ["Mo", "6h", 0.832, 0.664, 0.25], ["Co", "2a", 0, 0, 0]], "relaxed_in": "r²SCAN", "starting_structure": "a calculated one from the Materials Project"}, "values": {"sites": {"Zr": {"Vzz_1e21_V_per_m2": -3.42, "asymmetry": 0.12, "isotope": "91Zr", "quadrupole_coupling_size_MHz": 14.6, "highest_NQR_line_MHz": 4.36}, "Mo": {"Vzz_1e21_V_per_m2": -5.36, "asymmetry": 0.58, "isotope": "95Mo", "quadrupole_coupling_size_MHz": 2.85, "highest_NQR_line_MHz": 0.808}, "Co": {"Vzz_1e21_V_per_m2": -4.43, "asymmetry": 0.02, "Vzz_axis": "along c", "isotope": "59Co", "quadrupole_coupling_size_MHz": 45.0, "highest_NQR_line_MHz": 9.65}}}, "ground_state": {"method": "r²SCAN", "program": "dft", "energy_above_hull_meV_per_atom": 76, "magnetic_order": "antiferromagnetic"}, "notes_on_the_results": {"notes": ["Among the atoms of Co, Vzz lies along 2 different directions.", "By Löwdin's projections, Co's d orbitals hold 7.69 electrons, and dxy + dx²−y² − (dxz + dyz)/2 − dz² is −0.03, with z along the axis of Vzz. These counts move charge from anions to cations, so they compare only between sites with like neighbours, and to about 0.03 electron. A positive imbalance makes Vzz more positive, but uneven p orbitals, which aren't counted, often outweigh it.", "At Zr and Mo, a coarser mesh of k-points may change the gradient by up to a quarter, or by 0.04 × 10²¹ V/m² where it is small.", "The gradients are those of the magnetic state, whose order, uneven filling of the orbitals or slight distortion can give a site a gradient or an asymmetry that the structure's symmetry forbids. Where it makes a site's atoms differ, the largest is given. Vzz runs from −5.36 to −5.19 at Mo. An NQR line leaves out the hyperfine field of that order, which would split it.", "The remaining notes are on the crystal's structure and ground state.", "Learned potentials relaxed some other structures of this formula and put them higher, and DFT didn't calculate them, so one may still be lower.", "A non-collinear magnetic order, of which none was calculated, is likely to be lower.", "In its magnetic order, a distortion strains the crystal by up to 0.4%, which is averaged out in the structure that is given."]}, "run_times": {"this_property": ["r²SCAN single point with electric field gradients, 2 runs (24 atoms, spin-polarised): 72 s (224 k-points) and 91 s (450 k-points) on 16 vCPUs (AMD EPYC).", "r²SCAN single point (24 atoms, 224 k-points, spin-polarised): 59 s on 16 vCPUs (AMD EPYC).", "Together these used 59 vCPU-minutes."]}}